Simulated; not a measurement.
{"formula": "Sr6InAl", "space_group": "I4/mmm", "property": "plasma frequency and Fermi velocity", "method": {"name": "r²SCAN", "program": "The DFT code and BoltzTraP2 26.3.1", "known_error": "In our tests on 28 metals, its plasma frequencies missed the measured ones by 13% in the median and were mostly too high, most of all in the magnets Fe and FeSn, at 1.7 and 2.6 times the measured."}, "notes": ["BoltzTraP2 interpolated the bands from 1445 irreducible k-points. The sums over the Fermi surface are at 300 K, without spin–orbit coupling. The plasma frequency is Drude's, unscreened. All electrons are taken to have one mean free path λ, which isn't calculated. Correlations that make electrons heavier are left out.", "These are the figures of the magnetic order that is given, and can change much with that order."], "structure": {"cell": {"a": 5.702, "c": 21.585}, "sites": [["Sr", "4e", 0, 0, 0.2501], ["Sr", "8g", 0, 0.5, 0.0916], ["In", "2a", 0, 0, 0], ["Al", "2b", 0, 0, 0.5]], "relaxed_in": "r²SCAN", "starting_structure": "a calculated one from the Alexandria database"}, "values": {"plasma_frequency_eV": 2.6, "rms_fermi_velocity_1e5_m_per_s": 5.32, "resistivity_times_mean_free_path_1e-16_ohm_m2": 43.9, "lowest_plasma_frequency_eV": 0.69, "highest_plasma_frequency_eV": 3.15, "resistivity_times_mean_free_path_along_best_axis_1e-16_ohm_m2": 30.9, "resistivity_times_mean_free_path_along_worst_axis_1e-16_ohm_m2": 279}, "ground_state": {"method": "r²SCAN", "program": "dft", "energy_above_hull_meV_per_atom": null, "magnetic_order": "antiferromagnetic"}, "notes_on_the_results": {"notes": ["The plasma frequency is 3.15 eV in the ab plane and 0.69 along c, with a root mean square of 2.60. On their own k-mesh, these sums have 0.40 states per eV and atom at the Fermi level.", "The resistivity times λ is 30.9 × 10⁻¹⁶ Ω m² in the ab plane and 279 along c, with a harmonic mean of 43.9.", "The remaining notes are on the crystal's structure and ground state.", "The spin density's absolute value adds up to 2.82 μB per formula unit, and the moments within atomic spheres, without their signs, to 0.46. Before it's relaxed, this state lies 12.4 meV per atom below the one without spin. DFT often gives a metal weak moments that the real one lacks, so this one's may not be real.", "The energy above the hull has no value, since the competing phases weren't searched for spins that no one atom holds, which could lower them too."]}, "run_times": {"this_property": ["r²SCAN single point with band energies, 2 runs (16 atoms, 144 k-points, spin-polarised): 4.2 min (bands at 24 k-points) and 4.6 min (bands at 44 k-points) on 4 vCPUs (Intel Xeon).", "r²SCAN single point with band energies, 10 runs (16 atoms, 144 k-points, spin-polarised): from 69 s (bands at 90 k-points) to 11 min (bands at 723 k-points) on 16 vCPUs (Intel Xeon), summing to 41 min.", "BoltzTraP2, band interpolation and Boltzmann transport, 6 runs (16 atoms): from 5 s (24 bands, 24 irreducible k-points) to 25 s (24 bands, 1,445 irreducible k-points) on 4 vCPUs, summing to 62 s.", "Together these used 12 vCPU-hours."]}}